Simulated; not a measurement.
{"property": "migration barrier, by several methods", "host": "MgO", "host_structure": "rock-salt", "defect": "interstitial C", "charge": 0, "unpaired_electrons": 2, "definition": "The highest point of the lowest path that was found on which the guest can travel without end in at least one direction, counted from the defect's lowest form (a form is a relaxed local minimum), at a fixed charge and spin. As for diffusion in equilibrium, the path needn't pass through that form, though a guest that starts there has to get out of it first. The guest may take a host atom's site while that atom stays beside it (within 3.3 Å for the lowest form, unless the path has a lower one, and about 4.7 Å on the way, or 0.3 Å more in the larger cell). It leaves out the energy to form the defect, and any trapping at others. That path is r²SCAN's, for travel in all three dimensions. A rough first look in r²SCAN tried the charges +4, +2, 0 and −2. This one was taken as the lowest of those over part of the gap. It needn't be the stable one at a given Fermi level.", "in_every_method": "The structures are r²SCAN's, in fixed supercells on the host's r²SCAN lattice, and the other methods' values are at those. A method shares the doubts of those that it builds on. There is no zero-point, thermal or spin–orbit term, and the two functionals have no added dispersion term. The number of unpaired electrons is held.", "check_against_measurements": "The only measured barriers of interstitials in oxides were of H, Li and He in TiO₂, SnO₂ and In₂O₃. The methods agreed far better with each other than with those. The search can miss a lower form or path, which no later method would mend, and a measured barrier can include trapping or be along a harder direction.", "methods": [{"method": "r²SCAN", "program": "dft", "how": "Plane-wave PAW DFT, on the host's r²SCAN lattice, with the supercell fixed and all atoms free. Forms were relaxed from many starts and joined by climbing-image elastic bands, in r²SCAN at 420 eV, in 128 sites with one mean-value k-point. The search then went on from its low forms and hops in 250 sites with the Γ point. In all it took 71 relaxations and 42 bands in r²SCAN. r²SCAN's barrier is from single points on the deciding structures, at 520 eV with one mean-value k-point. Those runs were made earlier, and aren't among the times below.", "known_error": "It missed 5 measured barriers in oxides by 0.42 eV on average (at worst 1.16 too low).", "barrier_eV": 2.91}, {"method": "HSE06", "program": "dft", "how": "r²SCAN's value, plus the change from r²SCAN to HSE06 in self-consistent single points, in 128 sites at 520 eV with one mean-value k-point.", "known_error": "It missed 5 measured barriers in oxides by 0.44 eV on average (at worst 1.17 too low).", "barrier_eV": 3.12}, {"method": "RPA+ on r²SCAN's orbitals", "program": "dft", "how": "r²SCAN's value, plus the change from r²SCAN to exact exchange with random-phase correlation and a local short-range correction, evaluated once on r²SCAN's orbitals. That is for the whole cell of 128 sites at 500 eV, without the cores' correlation, at the one k-point (½, ½, 0).", "known_error": "It missed 5 measured barriers in oxides by 0.47 eV on average (at worst 1.16 too low). Another k-point moved its change by up to 0.24 eV in a test with a small gap, and by 0.03 or less in four others.", "barrier_eV": 2.95, "each_run_with_its_scf": ["57.5 minutes on 60 vCPUs, with 42 GiB", "59.8 minutes on 60 vCPUs, with 42 GiB"]}, {"method": "RPA+ on HSE06's orbitals", "program": "dft", "how": "HSE06's value, plus the change from HSE06 to exact exchange with random-phase correlation and a local short-range correction, evaluated once on HSE06's orbitals. That is for the whole cell of 128 sites at 500 eV, without the cores' correlation, at the one k-point (½, ½, 0).", "known_error": "It missed 5 measured barriers in oxides by 0.47 eV on average (at worst 1.16 too low). Other k-points moved its change by up to 0.05 eV in five hops in Si and Ge.", "barrier_eV": 2.96, "each_run_with_its_scf": ["76.2 minutes on 60 vCPUs, with 65 GiB", "79.6 minutes on 60 vCPUs, with 66 GiB"]}, {"method": "CCSD(T) embedded in RPA+", "program": "dft", "how": "The value in RPA+ on HSE06's orbitals, plus the change when coupled cluster with singles, doubles and perturbative triples replaces it for 44 electrons on and around 1 C, 2 O and 3 Mg, in the same cell and at the same k-point. It keeps about 8 to 11 virtual natural orbitals for each occupied one, with an MP2 correction for more. The rest of the crystal stays in RPA+.", "known_error": "It missed 5 measured barriers in oxides by 0.46 eV on average (at worst 1.13 too low). A larger region or more virtual orbitals moved it by up to 0.03 eV in five simple closed-shell hops.", "barrier_eV": 3.04, "each_run_with_its_scf_and_rpa": ["148.7 minutes on 60 vCPUs, with 66 GiB", "183.4 minutes on 60 vCPUs, with 66 GiB"]}], "warnings_in_those_runs": {"correlation_precision": "With these settings, the correlated method runs partly below double precision."}, "structures": {"about": "r²SCAN's places in the smaller cell, in Å, of the atoms near the change, at the minimum and then at the saddle, where like atoms are paired by nearness. The saddle needn't lie beside the minimum, so the arrows needn't show a single hop, and an atom's periodic image may be nearer to the guest than the place that is shown. A star marks CCSD(T)'s region.", "unit_cell_ang": [[4.204, 0.0, 0.0], [0.0, 4.204, 0.0], [0.0, 0.0, 4.204]], "supercell_ang": [[0.0, 8.409, 8.409], [8.409, 0.0, 8.409], [8.409, 8.409, 0.0]], "atoms": ["C* 0.00 0.00 0.00 → -0.24 0.88 -0.73", "O* -0.74 -0.75 0.74 → -0.24 -0.53 0.41", "O* -0.23 1.93 -1.93 → -0.24 2.02 -2.15", "Mg* -0.21 2.03 0.21 → -0.24 2.22 0.61", "Mg* -0.21 -0.22 -2.03 → -0.24 -0.52 -2.13", "Mg* 2.04 -0.21 0.21 → 1.80 -0.23 0.23", "Mg 1.87 1.87 -1.87 → 1.80 1.85 -1.84", "Mg -2.33 1.86 -1.86 → -2.28 1.85 -1.84", "Mg -2.52 -0.24 0.24 → -2.28 -0.23 0.23", "Mg -0.24 -0.24 2.52 → -0.24 -0.28 2.40", "Mg -0.24 -2.53 0.24 → -0.24 -2.46 0.25", "O 1.93 1.93 0.23 → 1.90 1.94 0.33", "O -2.35 1.86 0.24 → -2.38 1.94 0.32", "O 1.93 -0.24 -1.93 → 1.86 -0.30 -1.91", "O -2.35 -0.25 -1.86 → -2.34 -0.30 -1.91", "O -0.24 1.86 2.35 → -0.24 1.89 2.47", "O 1.86 -0.25 2.35 → 1.86 -0.24 2.36", "O -0.24 -2.35 -1.86 → -0.24 -2.44 -1.90", "O 1.86 -2.35 0.24 → 1.87 -2.38 0.23"]}, "run_times": ["r²SCAN single point, in the DFT code, 2 runs (129 atoms): 20 to 22 s each on 16 vCPUs (AMD EPYC).", "HSE06 single point, in the DFT code, 2 runs (129 atoms): 143 to 193 s each on 16 vCPUs (AMD EPYC).", "RPA+ single point on r²SCAN's orbitals, in the DFT code, 2 runs (129 atoms): 3,454 to 3,590 s each on 60 vCPUs (Intel Xeon).", "RPA+ single point on HSE06's orbitals, in the DFT code, 2 runs (129 atoms): 4,573 to 4,779 s each on 60 vCPUs (Intel Xeon).", "CCSD(T) within RPA+ single point on HSE06's orbitals, in the DFT code, 2 runs (129 atoms): 8,924 to 11,005 s each on 60 vCPUs (Intel Xeon)."]}